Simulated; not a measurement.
{"formula": "UAuSn", "space_group": "P6_3/mmc", "property": "orbital make-up of the electronic states", "method": {"name": "r²SCAN, with Löwdin's projections of the states", "program": "our DFT code", "known_error": "In our tests on 61 crystals, our DFT code and VASP agreed within 0.05 eV on a centre and 1 point on a share nine times in ten, but another choice of orbitals often changes a share by 10 to 60% of itself, and typically moves a centre by 0.1 eV, or by 0.3 for an early metal's d and 0.7 for a metal's p."}, "notes": ["Our DFT code projects the states on free atoms' orbitals, made orthogonal by Löwdin's method, and our own script averages over energy, so counts and shares are approximate.", "A shell's centre is the mean energy of the middle 80% of its filled states, over all its element's atoms, and its marks are the means around their 10% and 90% points. Its count includes its share of the bonds, so a formally empty shell has one too.", "Energies are from the Fermi level, and states are counted down to −12 eV, or −17 for U 6d, Sn 5s and Sn 5p. A shell may have gaps between its marks, so its centre is a mean and needn't be a level. Weight in a distant band can pull a mark far out, and the centre too.", "In reality the 5f states of U are much changed by spin–orbit coupling and by correlation, which are left out, so their figures are only a rough guide.", "Densities of states are of both spins, and are converged to about 5%, except beside narrow peaks and in dips. Those at the Fermi level are averaged over about 0.1 eV, so beside a steep edge they take in its tail.", "The rest of the states lies in shells that aren't named, such as most elements' outer s, or in no orbital, as between the atoms. Most metals' empty p shells aren't projected on, so their neighbours' counts and shares take in part of that weight.", "The d shell of U is wide enough to take in part of the neighbours' states, so its weight in the filled states and at the Fermi level can be too high.", "These states are calculated without spin–orbit coupling, which would split Au 5d and Sn 5p.", "The remaining notes are on the crystal's structure and ground state.", "A partly filled 5f shell has several states in r²SCAN, and a calculation can end in one that is up to 0.1 eV per atom above the lowest, with another gap and another ranking of the magnetic orders. In our tests, r²SCAN's volumes for metals with moments on uranium ran from 4% too small to 7% too large.", "DFT can miss strong correlation in the 5f bands of uranium, so the real states at the Fermi level may be quite different.", "r²SCAN can give a metal moments that are too large, or that the real one lacks, and can choose the wrong order."], "caution": "The crystal's structure or ground state is in some doubt; see the notes after the results.", "structure": {"cell": {"a": 4.746, "c": 7.564}, "sites": [["U", "2a", 0, 0, 0], ["Au", "2c", "1/3", "2/3", 0.25], ["Sn", "2d", "1/3", "2/3", 0.75]], "relaxed_in": "r²SCAN", "starting_structure": "a calculated one from the Materials Project"}, "values": {"filled_shells": {"U 6d": {"electrons_per_atom": 2.5, "centre_eV": -2.84, "lower_mark_eV": -7.4, "upper_mark_eV": -0.5}, "U 5f": {"electrons_per_atom": 3.0, "centre_eV": -0.67, "lower_mark_eV": -1.7, "upper_mark_eV": -0.3}, "Au 5d": {"electrons_per_atom": 9.5, "centre_eV": -5.15, "lower_mark_eV": -6.0, "upper_mark_eV": -4.0}, "Sn 5s": {"electrons_per_atom": 1.3, "centre_eV": -7.85, "lower_mark_eV": -9.1, "upper_mark_eV": -3.4}, "Sn 5p": {"electrons_per_atom": 2.9, "centre_eV": -2.71, "lower_mark_eV": -5.9, "upper_mark_eV": -0.7}}, "states_at_the_fermi_level_per_eV_per_atom": 0.34, "mean_states_per_eV_per_atom_in_ranges_from_the_fermi_level": {"−1.5 to 0 eV": 1.13, "−0.3 to 0 eV": 0.66, "0 to 0.3 eV": 0.42, "0 to 1.5 eV": 1.09}, "shares_at_the_fermi_level_percent": {"U 5f": 43, "U 6d": 32, "Sn 5p": 14, "Au 5d": 5, "Sn 5s": 1, "the rest": 5}, "states_at_the_fermi_level_per_eV_per_atom_of_its_element": {"U 6d": 0.33, "U 5f": 0.45, "Au 5d": 0.054, "Sn 5s": 0.007, "Sn 5p": 0.14}}, "ground_state": {"method": "r²SCAN", "program": "our DFT code", "energy_above_hull_meV_per_atom": 0, "magnetic_order": "antiferromagnetic"}, "notes_on_the_results": {"notes": ["Within 1.5 eV of the Fermi level the density of states, per eV and atom and averaged over about 0.1 eV, is highest (1.98) at −0.50 eV. It stays above half of that from −0.97 to −0.28 eV. Within 1.5 eV of the Fermi level it is lowest (0.34) at +0.05 eV.", "The remaining notes are on the crystal's structure and ground state.", "The crystal's relaxation moved far from the starting structure.", "The ground state's moments on uranium are the spins alone, without the orbital moments that spin–orbit coupling brings. The real moments on uranium, and their order, may be quite different, and in many such metals they vanish.", "In its magnetic order, a distortion strains the crystal by up to 0.6% and shifts atoms by up to 0.02 Å, which is averaged out in the structure that is given.", "Spin–orbit coupling takes the ground state's density of states at the Fermi level from 0.34 to 0.44 per eV per atom."]}, "run_times": {"this_property": ["Our DFT code, r²SCAN single point with density of states (12 atoms, 200 k-points, 1,008-point k-mesh for the density of states, spin-polarised): 73 s on 16 vCPUs (AMD EPYC)."]}}